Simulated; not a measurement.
{"material": "amorphous Ga₀.₈Ta₀.₂O₁.₇ on GaN", "family": "amorphous insulators on GaN and silicon carbide", "design": {"channel": "GaN", "host": "Ga", "guest": "Ta", "share": 0.2, "nitrogen": 0}, "what": "one periodic stack of amorphous Ga₀.₈Ta₀.₂O₁.₇ and GaN(0001), with two interfaces", "formula": "Ga155Ta9H18N120O84", "method": "Quenched from the melt with the learned potential PET-MAD, and partly relaxed in r²SCAN with the channel's inner planes held. The barriers use this stack's line-up, HSE06 edges for the channel, and dielectric-dependent PBE0 edges for the vibrating glass. The channel is two mirrored halves, whose backs are capped with hydrogen and face each other across a gap.", "check_against_measurements": {"summary": "Barriers for holes were compared with 18 photoemission values from three groups, mostly of simple oxides on GaN. A change of insulator within one group's values was 0.63 eV off, against 1.03 eV for predicting no change, but among the metal oxides alone it was hardly better than predicting no change. Barriers for electrons failed the same check (1.6 eV off, no better than no change), and oxynitrides, the interface's own dipole and the other properties are unchecked.", "properties": {"barrier for holes": {"bar": "missed, with an error in a change of 0.63 eV, where 0.5 was allowed and predicting no change gives 1.03", "least_change_taken_as_resolved": "0.65 eV"}}, "failed": {"barrier for electrons": "an error in a change of 1.63 eV, against a bar of 0.50 and 1.60 for predicting no change"}}, "known_limit": "Against 12 measured cases on GaN and SiC, ten of this method's conduction edges were within about 0.8 eV, as often high as low. MgO's was about 3 eV too low, and that of an oxide of Al and Ti 1.5 eV too high. So a change in the barrier for electrons between insulators was no better than predicting none.", "caveats": ["By our own rule, a cell is partly crystallised if its cations' strongest Bragg peak is over half a perfect crystal's. Glassy ones have 0.15 to 0.4 of it, and some lie between.", "The hybrid's gaps of these glasses can miss those of real films by about 2 eV either way. Silica's is 9.9 eV against a measured 8.9 (Afanas'ev and Stesmans, 2000), and MgO's barriers on GaN are 2.3 eV for holes and 0.1 for electrons, against a measured 1.2 and 2.8 (Supardan and colleagues, 2019)."], "against_photoemission": "This very pair wasn't compared. In the check's Ga₂O₃ on GaN, the insulator's conduction edge over the channel's valence edge is 0.38 eV below one group's measured value, and the barrier for holes is within 0.1 eV of one group's measured value. This design may miss by another amount.", "quench_ps": 14.4, "partly_crystallised": false, "strongest_bragg_peak_of_the_cations": 0.198, "barriers_ev": {"electrons": 0.61, "holes": 1.712}, "r2scan_gap_at_one_k_point_ev": 2.409, "largest_force_left_ev_angstrom": 0.066, "structure_from_learned_potential": {"lattice_angstrom": [[9.567, 5.524, 0.0], [-9.567, 5.524, 0.0], [0.0, 0.0, 46.445]], "sites_fractional": [["Ga", 0.0009, 0.4967, 0.6031], ["Ga", 0.1621, 0.8316, 0.6058], ["Ga", 0.0024, 0.9989, 0.6047], ["Ga", 0.1687, 0.3311, 0.6022], ["Ga", 0.331, 0.6703, 0.605], ["Ga", 0.3324, 0.1668, 0.6052], ["Ga", 0.5033, 0.501, 0.6033], ["Ga", 0.6659, 0.833, 0.6033], ["Ga", 0.5046, 0.0001, 0.6047], ["Ga", 0.6629, 0.3308, 0.6045], ["Ga", 0.8324, 0.6661, 0.6025], ["Ga", 0.8374, 0.1699, 0.6019], ["N", 0.165, 0.6676, 0.5903], ["N", 0.334, 0.9989, 0.5927], ["N", 0.168, 0.164, 0.5895], ["N", 0.3359, 0.5041, 0.5915], ["N", 0.499, 0.8324, 0.59], ["N", 0.4981, 0.3315, 0.59], ["N", 0.6661, 0.6673, 0.589], ["N", 0.8348, 0.9995, 0.5909], ["N", 0.6672, 0.1675, 0.5897], ["N", 0.8318, 0.4965, 0.5912], ["N", 0.9996, 0.8326, 0.5897], ["N", 0.0042, 0.3342, 0.5884], ["Ga", 0.1667, 0.6673, 0.5485], ["Ga", 0.3333, 0.9998, 0.5494], ["Ga", 0.167, 0.1659, 0.548], ["Ga", 0.334, 0.5013, 0.5487], ["Ga", 0.4997, 0.8331, 0.5483], ["Ga", 0.4996, 0.3327, 0.5483], ["Ga", 0.6665, 0.6668, 0.5477], ["Ga", 0.834, 0.9997, 0.5484], ["Ga", 0.6663, 0.1668, 0.5481], ["Ga", 0.8329, 0.4991, 0.5485], ["Ga", 0.0005, 0.8336, 0.5482], ["Ga", 0.0007, 0.3337, 0.5473], ["N", 0.0, 0.5, 0.5344], ["N", 0.1667, 0.8333, 0.5344], ["N", 0.0, 0.0, 0.5344], ["N", 0.1667, 0.3333, 0.5344], ["N", 0.3333, 0.6667, 0.5344], ["N", 0.3333, 0.1667, 0.5344], ["N", 0.5, 0.5, 0.5344], ["N", 0.6667, 0.8333, 0.5344], ["N", 0.5, 0.0, 0.5344], ["N", 0.6667, 0.3333, 0.5344], ["N", 0.8333, 0.6667, 0.5344], ["N", 0.8333, 0.1667, 0.5344], ["Ga", 0.0, 0.5, 0.4923], ["Ga", 0.1667, 0.8333, 0.4923], ["Ga", 0.0, 0.0, 0.4923], ["Ga", 0.1667, 0.3333, 0.4923], ["Ga", 0.3333, 0.6667, 0.4923], ["Ga", 0.3333, 0.1667, 0.4923], ["Ga", 0.5, 0.5, 0.4923], ["Ga", 0.6667, 0.8333, 0.4923], ["Ga", 0.5, 0.0, 0.4923], ["Ga", 0.6667, 0.3333, 0.4923], ["Ga", 0.8333, 0.6667, 0.4923], ["Ga", 0.8333, 0.1667, 0.4923], ["N", 0.1667, 0.6667, 0.4785], ["N", 0.3333, 1.0, 0.4785], ["N", 0.1667, 0.1667, 0.4785], ["N", 0.3333, 0.5, 0.4785], ["N", 0.5, 0.8333, 0.4785], ["N", 0.5, 0.3333, 0.4785], ["N", 0.6667, 0.6667, 0.4785], ["N", 0.8333, 1.0, 0.4785], ["N", 0.6667, 0.1667, 0.4785], ["N", 0.8333, 0.5, 0.4785], ["N", 0.0, 0.8333, 0.4785], ["N", 1.0, 0.3333, 0.4785], ["Ga", 0.1667, 0.6667, 0.4363], ["Ga", 0.3333, 1.0, 0.4363], ["Ga", 0.1667, 0.1667, 0.4363], ["Ga", 0.3333, 0.5, 0.4363], ["Ga", 0.5, 0.8333, 0.4363], ["Ga", 0.5, 0.3333, 0.4363], ["Ga", 0.6667, 0.6667, 0.4363], ["Ga", 0.8333, 1.0, 0.4363], ["Ga", 0.6667, 0.1667, 0.4363], ["Ga", 0.8333, 0.5, 0.4363], ["Ga", 0.0, 0.8333, 0.4363], ["Ga", 1.0, 0.3333, 0.4363], ["N", 0.0, 0.5, 0.4226], ["N", 0.1667, 0.8333, 0.4226], ["N", 0.0, 0.0, 0.4226], ["N", 0.1667, 0.3333, 0.4226], ["N", 0.3333, 0.6667, 0.4226], ["N", 0.3333, 0.1667, 0.4226], ["N", 0.5, 0.5, 0.4226], ["N", 0.6667, 0.8333, 0.4226], ["N", 0.5, 0.0, 0.4226], ["N", 0.6667, 0.3333, 0.4226], ["N", 0.8333, 0.6667, 0.4226], ["N", 0.8333, 0.1667, 0.4226], ["Ga", 0.0, 0.5, 0.3804], ["Ga", 0.1667, 0.8333, 0.3804], ["Ga", 0.0, 0.0, 0.3804], ["Ga", 0.1667, 0.3333, 0.3804], ["Ga", 0.3333, 0.6667, 0.3804], ["Ga", 0.3333, 0.1667, 0.3804], ["Ga", 0.5, 0.5, 0.3804], ["Ga", 0.6667, 0.8333, 0.3804], ["Ga", 0.5, 0.0, 0.3804], ["Ga", 0.6667, 0.3333, 0.3804], ["Ga", 0.8333, 0.6667, 0.3804], ["Ga", 0.8333, 0.1667, 0.3804], ["N", 0.1667, 0.6667, 0.3666], ["N", 0.3333, 1.0, 0.3666], ["N", 0.1667, 0.1667, 0.3666], ["N", 0.3333, 0.5, 0.3666], ["N", 0.5, 0.8333, 0.3666], ["N", 0.5, 0.3333, 0.3666], ["N", 0.6667, 0.6667, 0.3666], ["N", 0.8333, 1.0, 0.3666], ["N", 0.6667, 0.1667, 0.3666], ["N", 0.8333, 0.5, 0.3666], ["N", 0.0, 0.8333, 0.3666], ["N", 1.0, 0.3333, 0.3666], ["H", 0.3333, 1.0, 0.3447], ["H", 0.1667, 0.1667, 0.3447], ["H", 0.3333, 0.5, 0.3447], ["H", 0.5, 0.8333, 0.3447], ["H", 0.6667, 0.6667, 0.3447], ["H", 0.6667, 0.1667, 0.3447], ["H", 0.8333, 0.5, 0.3447], ["H", 0.0, 0.8333, 0.3447], ["H", 1.0, 0.3333, 0.3447], ["Ga", 0.0074, 0.5032, 0.9986], ["Ga", 0.168, 0.8338, 0.0013], ["Ga", 0.9988, 0.0016, 0.0006], ["Ga", 0.1709, 0.3336, 0.0004], ["Ga", 0.3412, 0.6707, 0.9978], ["Ga", 0.3312, 0.1669, 0.0005], ["Ga", 0.5086, 0.5012, 0.0], ["Ga", 0.6748, 0.8349, 0.0028], ["Ga", 0.5045, 0.0085, 0.0015], ["Ga", 0.6694, 0.3402, 0.9979], ["Ga", 0.8348, 0.6701, 0.998], ["Ga", 0.833, 0.168, 0.0011], ["N", 0.1741, 0.6681, 0.0135], ["N", 0.3337, 0.001, 0.0145], ["N", 0.1666, 0.1679, 0.0146], ["N", 0.3395, 0.5032, 0.0125], ["N", 0.5045, 0.8378, 0.0123], ["N", 0.4998, 0.3299, 0.0138], ["N", 0.6711, 0.6671, 0.0152], ["N", 0.8365, 0.006, 0.0157], ["N", 0.6707, 0.1744, 0.0143], ["N", 0.8397, 0.5038, 0.0125], ["N", 0.0008, 0.8356, 0.0135], ["N", 0.0032, 0.3354, 0.0126], ["Ga", 0.1678, 0.6665, 0.0555], ["Ga", 0.3331, 0.0003, 0.0562], ["Ga", 0.1667, 0.1667, 0.0561], ["Ga", 0.3348, 0.5009, 0.0552], ["Ga", 0.5, 0.8335, 0.0555], ["Ga", 0.5004, 0.3326, 0.0556], ["Ga", 0.6677, 0.6661, 0.0564], ["Ga", 0.8343, 0.0013, 0.0568], ["Ga", 0.6675, 0.1686, 0.0559], ["Ga", 0.8341, 0.5005, 0.0548], ["Ga", 0.9993, 0.8331, 0.0555], ["Ga", 0.0004, 0.3339, 0.0554], ["N", 0.0, 0.5, 0.0697], ["N", 0.1667, 0.8333, 0.0697], ["N", 0.0, 0.0, 0.0697], ["N", 0.1667, 0.3333, 0.0697], ["N", 0.3333, 0.6667, 0.0697], ["N", 0.3333, 0.1667, 0.0697], ["N", 0.5, 0.5, 0.0697], ["N", 0.6667, 0.8333, 0.0697], ["N", 0.5, 0.0, 0.0697], ["N", 0.6667, 0.3333, 0.0697], ["N", 0.8333, 0.6667, 0.0697], ["N", 0.8333, 0.1667, 0.0697], ["Ga", 0.0, 0.5, 0.1118], ["Ga", 0.1667, 0.8333, 0.1118], ["Ga", 0.0, 0.0, 0.1118], ["Ga", 0.1667, 0.3333, 0.1118], ["Ga", 0.3333, 0.6667, 0.1118], ["Ga", 0.3333, 0.1667, 0.1118], ["Ga", 0.5, 0.5, 0.1118], ["Ga", 0.6667, 0.8333, 0.1118], ["Ga", 0.5, 0.0, 0.1118], ["Ga", 0.6667, 0.3333, 0.1118], ["Ga", 0.8333, 0.6667, 0.1118], ["Ga", 0.8333, 0.1667, 0.1118], ["N", 0.1667, 0.6667, 0.1256], ["N", 0.3333, 1.0, 0.1256], ["N", 0.1667, 0.1667, 0.1256], ["N", 0.3333, 0.5, 0.1256], ["N", 0.5, 0.8333, 0.1256], ["N", 0.5, 0.3333, 0.1256], ["N", 0.6667, 0.6667, 0.1256], ["N", 0.8333, 1.0, 0.1256], ["N", 0.6667, 0.1667, 0.1256], ["N", 0.8333, 0.5, 0.1256], ["N", 0.0, 0.8333, 0.1256], ["N", 1.0, 0.3333, 0.1256], ["Ga", 0.1667, 0.6667, 0.1678], ["Ga", 0.3333, 1.0, 0.1678], ["Ga", 0.1667, 0.1667, 0.1678], ["Ga", 0.3333, 0.5, 0.1678], ["Ga", 0.5, 0.8333, 0.1678], ["Ga", 0.5, 0.3333, 0.1678], ["Ga", 0.6667, 0.6667, 0.1678], ["Ga", 0.8333, 1.0, 0.1678], ["Ga", 0.6667, 0.1667, 0.1678], ["Ga", 0.8333, 0.5, 0.1678], ["Ga", 0.0, 0.8333, 0.1678], ["Ga", 1.0, 0.3333, 0.1678], ["N", 0.0, 0.5, 0.1815], ["N", 0.1667, 0.8333, 0.1815], ["N", 0.0, 0.0, 0.1815], ["N", 0.1667, 0.3333, 0.1815], ["N", 0.3333, 0.6667, 0.1815], ["N", 0.3333, 0.1667, 0.1815], ["N", 0.5, 0.5, 0.1815], ["N", 0.6667, 0.8333, 0.1815], ["N", 0.5, 0.0, 0.1815], ["N", 0.6667, 0.3333, 0.1815], ["N", 0.8333, 0.6667, 0.1815], ["N", 0.8333, 0.1667, 0.1815], ["Ga", 0.0, 0.5, 0.2237], ["Ga", 0.1667, 0.8333, 0.2237], ["Ga", 0.0, 0.0, 0.2237], ["Ga", 0.1667, 0.3333, 0.2237], ["Ga", 0.3333, 0.6667, 0.2237], ["Ga", 0.3333, 0.1667, 0.2237], ["Ga", 0.5, 0.5, 0.2237], ["Ga", 0.6667, 0.8333, 0.2237], ["Ga", 0.5, 0.0, 0.2237], ["Ga", 0.6667, 0.3333, 0.2237], ["Ga", 0.8333, 0.6667, 0.2237], ["Ga", 0.8333, 0.1667, 0.2237], ["N", 0.1667, 0.6667, 0.2375], ["N", 0.3333, 1.0, 0.2375], ["N", 0.1667, 0.1667, 0.2375], ["N", 0.3333, 0.5, 0.2375], ["N", 0.5, 0.8333, 0.2375], ["N", 0.5, 0.3333, 0.2375], ["N", 0.6667, 0.6667, 0.2375], ["N", 0.8333, 1.0, 0.2375], ["N", 0.6667, 0.1667, 0.2375], ["N", 0.8333, 0.5, 0.2375], ["N", 0.0, 0.8333, 0.2375], ["N", 1.0, 0.3333, 0.2375], ["H", 0.3333, 1.0, 0.2594], ["H", 0.1667, 0.1667, 0.2594], ["H", 0.3333, 0.5, 0.2594], ["H", 0.5, 0.8333, 0.2594], ["H", 0.6667, 0.6667, 0.2594], ["H", 0.6667, 0.1667, 0.2594], ["H", 0.8333, 0.5, 0.2594], ["H", 0.0, 0.8333, 0.2594], ["H", 1.0, 0.3333, 0.2594], ["Ga", 0.1917, 0.4913, 0.9414], ["Ga", 0.3401, 0.3314, 0.7527], ["O", 0.9765, 0.3653, 0.7403], ["O", 0.4686, 0.9082, 0.696], ["O", 0.8606, 0.663, 0.9589], ["O", 0.0257, 0.6614, 0.6898], ["O", 0.2206, 0.4661, 0.905], ["O", 0.1317, 0.8068, 0.6452], ["O", 0.6125, 0.9252, 0.9306], ["O", 0.087, 0.7626, 0.9063], ["Ga", 0.1471, 0.1656, 0.942], ["Ga", 0.3248, 0.9996, 0.9466], ["O", 0.9945, 0.9377, 0.7561], ["Ga", 0.3384, 0.5493, 0.8753], ["O", 0.589, 0.1229, 0.7463], ["O", 0.3425, 0.3984, 0.7908], ["Ga", 0.96, 0.3744, 0.7797], ["O", 0.2618, 0.9636, 0.8513], ["O", 0.6284, 0.5176, 0.6924], ["O", 0.8328, 0.3678, 0.8546], ["O", 0.5773, 0.8265, 0.7493], ["Ga", 0.9252, 0.6378, 0.886], ["O", 0.756, 0.6267, 0.8888], ["O", 0.8069, 0.8985, 0.9011], ["O", 0.0228, 0.8985, 0.8691], ["O", 0.1587, 0.3108, 0.6412], ["O", 0.3607, 0.8993, 0.7593], ["Ga", 0.5067, 0.9312, 0.7328], ["O", 0.9518, 0.103, 0.8505], ["O", 0.7371, 0.8421, 0.9661], ["O", 0.9898, 0.0312, 0.9617], ["Ga", 0.148, 0.6551, 0.6633], ["O", 0.1348, 0.0172, 0.6933], ["O", 0.3248, 0.7097, 0.6444], ["O", 0.7952, 0.1415, 0.9609], ["O", 0.5001, 0.6684, 0.6844], ["O", 0.6937, 0.1852, 0.9044], ["Ga", 0.0189, 0.6666, 0.9419], ["O", 0.0264, 0.2112, 0.6866], ["O", 0.3658, 0.0093, 0.9096], ["Ta", 0.2053, 0.72, 0.7792], ["Ga", 0.6863, 0.1707, 0.6591], ["O", 0.5289, 0.2344, 0.8561], ["O", 0.471, 0.1851, 0.7999], ["O", 0.1129, 0.6597, 0.7452], ["O", 0.6284, 0.2974, 0.6444], ["Ga", 0.4938, 0.7353, 0.9278], ["O", 0.1806, 0.8474, 0.8012], ["O", 0.1435, 0.2268, 0.7403], ["Ga", 0.6409, 0.705, 0.8819], ["O", 0.8022, 0.4535, 0.729], ["O", 0.0445, 0.29, 0.7988], ["O", 0.8506, 0.2075, 0.6406], ["Ga", 0.7364, 0.6924, 0.8173], ["O", 0.3138, 0.2645, 0.8501], ["O", 0.6899, 0.3464, 0.9581], ["Ta", 0.6818, 0.5223, 0.9311], ["O", 0.1813, 0.3342, 0.9599], ["Ta", 0.2043, 0.3182, 0.8188], ["Ga", 0.6887, 0.5324, 0.7304], ["Ga", 0.887, 0.497, 0.8242], ["O", 0.1662, 0.5134, 0.691], ["O", 0.6757, 0.0599, 0.844], ["Ga", 0.3364, 0.5151, 0.6983], ["O", 0.1775, 0.8314, 0.9616], ["O", 0.4965, 0.5304, 0.865], ["O", 0.4673, 0.7286, 0.8878], ["Ga", 0.7791, 0.9823, 0.8323], ["O", 0.8342, 0.0363, 0.7341], ["O", 0.2336, 0.4631, 0.8429], ["Ga", 0.1354, 0.057, 0.731], ["Ta", 0.6843, 0.6841, 0.667], ["O", 0.3355, 0.3478, 0.688], ["O", 0.0287, 0.4912, 0.6424], ["O", 0.0599, 0.5303, 0.9589], ["O", 0.7772, 0.2245, 0.6935], ["O", 0.3562, 0.6539, 0.9566], ["O", 0.5407, 0.4993, 0.6425], ["Ga", 0.0157, 0.8494, 0.6689], ["Ga", 0.493, 0.8245, 0.6646], ["O", 0.2869, 0.1374, 0.9611], ["O", 0.5624, 0.404, 0.7576], ["Ga", 0.3436, 0.1308, 0.8316], ["Ga", 0.6314, 0.3644, 0.7907], ["Ga", 0.0224, 0.3353, 0.6601], ["O", 0.6378, 0.7051, 0.7868], ["O", 0.8657, 0.5212, 0.918], ["Ga", 0.4764, 0.3607, 0.8736], ["O", 0.994, 0.6463, 0.8495], ["O", 0.8196, 0.6819, 0.6412], ["Ga", 0.6805, 0.264, 0.7192], ["O", 0.6008, 0.6487, 0.922], ["O", 0.6422, 0.8089, 0.6432], ["Ta", 0.9812, 0.0342, 0.885], ["O", 0.5524, 0.0022, 0.6433], ["O", 0.1608, 0.0929, 0.9056], ["O", 0.9313, 0.811, 0.813], ["O", 0.7889, 0.3437, 0.7946], ["Ga", 0.4226, 0.0864, 0.7652], ["O", 0.5289, 0.2479, 0.6986], ["O", 0.1716, 0.1176, 0.8103], ["O", 0.3349, 0.1943, 0.6455], ["Ga", 0.0138, 0.9818, 0.7943], ["Ga", 0.1534, 0.1644, 0.666], ["Ta", 0.8006, 0.9875, 0.9394], ["Ga", 0.9803, 0.213, 0.7239], ["Ga", 0.0001, 0.5334, 0.7181], ["O", 0.7217, 0.5166, 0.817], ["Ga", 0.0833, 0.8291, 0.8356], ["O", 0.5467, 0.3686, 0.9094], ["O", 0.7083, 0.7981, 0.8452], ["O", 0.3357, 0.6635, 0.7868], ["Ta", 0.4889, 0.3361, 0.6692], ["Ta", 0.6792, 0.2043, 0.8656], ["O", 0.3939, 0.5118, 0.7379], ["Ga", 0.2048, 0.9462, 0.8907], ["O", 0.3139, 0.1468, 0.7484], ["O", 0.8358, 0.9779, 0.7943], ["O", 0.7565, 0.7152, 0.7384], ["O", 0.843, 0.8082, 0.6866], ["Ga", 0.4673, 0.6413, 0.7683], ["O", 0.0328, 0.0006, 0.6436], ["O", 0.9691, 0.1435, 0.9167], ["O", 0.0425, 0.551, 0.7984], ["Ga", 0.6605, 0.1811, 0.943], ["O", 0.575, 0.4998, 0.9645], ["O", 0.4983, 0.0528, 0.9631], ["Ta", 0.773, 0.8738, 0.7555]]}, "structure_after_r2scan": {"lattice_angstrom": [[9.567, 5.524, 0.0], [-9.567, 5.524, 0.0], [0.0, 0.0, 46.445]], "sites_fractional": [["Ga", 0.9997, 0.4973, 0.6027], ["Ga", 0.1603, 0.831, 0.6064], ["Ga", 0.0014, 0.0004, 0.604], ["Ga", 0.1673, 0.3313, 0.6022], ["Ga", 0.3289, 0.6707, 0.6051], ["Ga", 0.331, 0.1668, 0.6048], ["Ga", 0.5023, 0.5011, 0.6031], ["Ga", 0.6641, 0.8329, 0.6036], ["Ga", 0.5036, 0.0002, 0.605], ["Ga", 0.6621, 0.3309, 0.6045], ["Ga", 0.8314, 0.6674, 0.603], ["Ga", 0.8366, 0.1712, 0.6026], ["N", 0.1639, 0.6687, 0.5902], ["N", 0.3326, 0.9984, 0.593], ["N", 0.1675, 0.165, 0.5892], ["N", 0.3349, 0.5046, 0.5916], ["N", 0.4978, 0.8328, 0.5902], ["N", 0.4975, 0.3319, 0.59], ["N", 0.6653, 0.668, 0.5892], ["N", 0.8328, 0.0002, 0.5911], ["N", 0.6662, 0.1677, 0.59], ["N", 0.8303, 0.4977, 0.5913], ["N", 0.9991, 0.8332, 0.5899], ["N", 0.0028, 0.3343, 0.5884], ["Ga", 0.1667, 0.6676, 0.5485], ["Ga", 0.333, 0.9994, 0.5495], ["Ga", 0.1669, 0.1661, 0.5479], ["Ga", 0.3338, 0.5014, 0.5487], ["Ga", 0.4995, 0.8332, 0.5484], ["Ga", 0.4995, 0.3327, 0.5482], ["Ga", 0.6666, 0.6671, 0.5478], ["Ga", 0.8335, 0.9999, 0.5486], ["Ga", 0.6662, 0.1668, 0.5482], ["Ga", 0.8326, 0.4994, 0.5486], ["Ga", 0.0006, 0.8335, 0.5483], ["Ga", 0.0004, 0.3335, 0.5473], ["N", 0.0, 0.5, 0.5344], ["N", 0.1667, 0.8333, 0.5344], ["N", 0.0, 0.0, 0.5344], ["N", 0.1667, 0.3333, 0.5344], ["N", 0.3333, 0.6667, 0.5344], ["N", 0.3333, 0.1667, 0.5344], ["N", 0.5, 0.5, 0.5344], ["N", 0.6667, 0.8333, 0.5344], ["N", 0.5, 0.0, 0.5344], ["N", 0.6667, 0.3333, 0.5344], ["N", 0.8333, 0.6667, 0.5344], ["N", 0.8333, 0.1667, 0.5344], ["Ga", 0.0, 0.5, 0.4923], ["Ga", 0.1667, 0.8333, 0.4923], ["Ga", 0.0, 0.0, 0.4923], ["Ga", 0.1667, 0.3333, 0.4923], ["Ga", 0.3333, 0.6667, 0.4923], ["Ga", 0.3333, 0.1667, 0.4923], ["Ga", 0.5, 0.5, 0.4923], ["Ga", 0.6667, 0.8333, 0.4923], ["Ga", 0.5, 0.0, 0.4923], ["Ga", 0.6667, 0.3333, 0.4923], ["Ga", 0.8333, 0.6667, 0.4923], ["Ga", 0.8333, 0.1667, 0.4923], ["N", 0.1667, 0.6667, 0.4785], ["N", 0.3333, 1.0, 0.4785], ["N", 0.1667, 0.1667, 0.4785], ["N", 0.3333, 0.5, 0.4785], ["N", 0.5, 0.8333, 0.4785], ["N", 0.5, 0.3333, 0.4785], ["N", 0.6667, 0.6667, 0.4785], ["N", 0.8333, 1.0, 0.4785], ["N", 0.6667, 0.1667, 0.4785], ["N", 0.8333, 0.5, 0.4785], ["N", 0.0, 0.8333, 0.4785], ["N", 1.0, 0.3333, 0.4785], ["Ga", 0.1667, 0.6667, 0.4363], ["Ga", 0.3333, 1.0, 0.4363], ["Ga", 0.1667, 0.1667, 0.4363], ["Ga", 0.3333, 0.5, 0.4363], ["Ga", 0.5, 0.8333, 0.4363], ["Ga", 0.5, 0.3333, 0.4363], ["Ga", 0.6667, 0.6667, 0.4363], ["Ga", 0.8333, 1.0, 0.4363], ["Ga", 0.6667, 0.1667, 0.4363], ["Ga", 0.8333, 0.5, 0.4363], ["Ga", 0.0, 0.8333, 0.4363], ["Ga", 1.0, 0.3333, 0.4363], ["N", 0.0, 0.5, 0.4226], ["N", 0.1667, 0.8333, 0.4226], ["N", 0.0, 0.0, 0.4226], ["N", 0.1667, 0.3333, 0.4226], ["N", 0.3333, 0.6667, 0.4226], ["N", 0.3333, 0.1667, 0.4226], ["N", 0.5, 0.5, 0.4226], ["N", 0.6667, 0.8333, 0.4226], ["N", 0.5, 0.0, 0.4226], ["N", 0.6667, 0.3333, 0.4226], ["N", 0.8333, 0.6667, 0.4226], ["N", 0.8333, 0.1667, 0.4226], ["Ga", 0.0, 0.5, 0.3804], ["Ga", 0.1667, 0.8333, 0.3804], ["Ga", 0.0, 0.0, 0.3804], ["Ga", 0.1667, 0.3333, 0.3804], ["Ga", 0.3333, 0.6667, 0.3804], ["Ga", 0.3333, 0.1667, 0.3804], ["Ga", 0.5, 0.5, 0.3804], ["Ga", 0.6667, 0.8333, 0.3804], ["Ga", 0.5, 0.0, 0.3804], ["Ga", 0.6667, 0.3333, 0.3804], ["Ga", 0.8333, 0.6667, 0.3804], ["Ga", 0.8333, 0.1667, 0.3804], ["N", 0.1667, 0.6667, 0.3666], ["N", 0.3333, 1.0, 0.3666], ["N", 0.1667, 0.1667, 0.3666], ["N", 0.3333, 0.5, 0.3666], ["N", 0.5, 0.8333, 0.3666], ["N", 0.5, 0.3333, 0.3666], ["N", 0.6667, 0.6667, 0.3666], ["N", 0.8333, 1.0, 0.3666], ["N", 0.6667, 0.1667, 0.3666], ["N", 0.8333, 0.5, 0.3666], ["N", 0.0, 0.8333, 0.3666], ["N", 1.0, 0.3333, 0.3666], ["H", 0.3333, 1.0, 0.3447], ["H", 0.1667, 0.1667, 0.3447], ["H", 0.3333, 0.5, 0.3447], ["H", 0.5, 0.8333, 0.3447], ["H", 0.6667, 0.6667, 0.3447], ["H", 0.6667, 0.1667, 0.3447], ["H", 0.8333, 0.5, 0.3447], ["H", 0.0, 0.8333, 0.3447], ["H", 1.0, 0.3333, 0.3447], ["Ga", 0.0045, 0.5006, 0.9989], ["Ga", 0.1652, 0.8309, 0.0011], ["Ga", 0.9963, 0.9987, 0.0009], ["Ga", 0.1684, 0.3306, 0.0004], ["Ga", 0.3383, 0.6677, 0.998], ["Ga", 0.3287, 0.1642, 0.0001], ["Ga", 0.5059, 0.4984, 0.0003], ["Ga", 0.6721, 0.832, 0.003], ["Ga", 0.5012, 0.0054, 0.0015], ["Ga", 0.6665, 0.3374, 0.9981], ["Ga", 0.8321, 0.6671, 0.9982], ["Ga", 0.8304, 0.1653, 0.0011], ["N", 0.1718, 0.6658, 0.0135], ["N", 0.3308, 0.9985, 0.0144], ["N", 0.1646, 0.1653, 0.0145], ["N", 0.3369, 0.5005, 0.0126], ["N", 0.502, 0.8351, 0.0124], ["N", 0.4973, 0.3271, 0.0139], ["N", 0.6688, 0.6643, 0.0153], ["N", 0.8341, 0.0036, 0.0157], ["N", 0.668, 0.1715, 0.0142], ["N", 0.8371, 0.5009, 0.0126], ["N", 0.9985, 0.8328, 0.0135], ["N", 0.0009, 0.3328, 0.0127], ["Ga", 0.1675, 0.6664, 0.0556], ["Ga", 0.3326, 0.0001, 0.0561], ["Ga", 0.1666, 0.1665, 0.0561], ["Ga", 0.3344, 0.5004, 0.0553], ["Ga", 0.4996, 0.8332, 0.0555], ["Ga", 0.4999, 0.332, 0.0556], ["Ga", 0.6675, 0.6657, 0.0564], ["Ga", 0.834, 0.0011, 0.0568], ["Ga", 0.6671, 0.1683, 0.0559], ["Ga", 0.8337, 0.5001, 0.0549], ["Ga", 0.999, 0.8328, 0.0556], ["Ga", 0.0001, 0.3336, 0.0555], ["N", 0.0, 0.5, 0.0697], ["N", 0.1667, 0.8333, 0.0697], ["N", 0.0, 0.0, 0.0697], ["N", 0.1667, 0.3333, 0.0697], ["N", 0.3333, 0.6667, 0.0697], ["N", 0.3333, 0.1667, 0.0697], ["N", 0.5, 0.5, 0.0697], ["N", 0.6667, 0.8333, 0.0697], ["N", 0.5, 0.0, 0.0697], ["N", 0.6667, 0.3333, 0.0697], ["N", 0.8333, 0.6667, 0.0697], ["N", 0.8333, 0.1667, 0.0697], ["Ga", 0.0, 0.5, 0.1118], ["Ga", 0.1667, 0.8333, 0.1118], ["Ga", 0.0, 0.0, 0.1118], ["Ga", 0.1667, 0.3333, 0.1118], ["Ga", 0.3333, 0.6667, 0.1118], ["Ga", 0.3333, 0.1667, 0.1118], ["Ga", 0.5, 0.5, 0.1118], ["Ga", 0.6667, 0.8333, 0.1118], ["Ga", 0.5, 0.0, 0.1118], ["Ga", 0.6667, 0.3333, 0.1118], ["Ga", 0.8333, 0.6667, 0.1118], ["Ga", 0.8333, 0.1667, 0.1118], ["N", 0.1667, 0.6667, 0.1256], ["N", 0.3333, 1.0, 0.1256], ["N", 0.1667, 0.1667, 0.1256], ["N", 0.3333, 0.5, 0.1256], ["N", 0.5, 0.8333, 0.1256], ["N", 0.5, 0.3333, 0.1256], ["N", 0.6667, 0.6667, 0.1256], ["N", 0.8333, 1.0, 0.1256], ["N", 0.6667, 0.1667, 0.1256], ["N", 0.8333, 0.5, 0.1256], ["N", 0.0, 0.8333, 0.1256], ["N", 1.0, 0.3333, 0.1256], ["Ga", 0.1667, 0.6667, 0.1678], ["Ga", 0.3333, 1.0, 0.1678], ["Ga", 0.1667, 0.1667, 0.1678], ["Ga", 0.3333, 0.5, 0.1678], ["Ga", 0.5, 0.8333, 0.1678], ["Ga", 0.5, 0.3333, 0.1678], ["Ga", 0.6667, 0.6667, 0.1678], ["Ga", 0.8333, 1.0, 0.1678], ["Ga", 0.6667, 0.1667, 0.1678], ["Ga", 0.8333, 0.5, 0.1678], ["Ga", 0.0, 0.8333, 0.1678], ["Ga", 1.0, 0.3333, 0.1678], ["N", 0.0, 0.5, 0.1815], ["N", 0.1667, 0.8333, 0.1815], ["N", 0.0, 0.0, 0.1815], ["N", 0.1667, 0.3333, 0.1815], ["N", 0.3333, 0.6667, 0.1815], ["N", 0.3333, 0.1667, 0.1815], ["N", 0.5, 0.5, 0.1815], ["N", 0.6667, 0.8333, 0.1815], ["N", 0.5, 0.0, 0.1815], ["N", 0.6667, 0.3333, 0.1815], ["N", 0.8333, 0.6667, 0.1815], ["N", 0.8333, 0.1667, 0.1815], ["Ga", 0.0, 0.5, 0.2237], ["Ga", 0.1667, 0.8333, 0.2237], ["Ga", 0.0, 0.0, 0.2237], ["Ga", 0.1667, 0.3333, 0.2237], ["Ga", 0.3333, 0.6667, 0.2237], ["Ga", 0.3333, 0.1667, 0.2237], ["Ga", 0.5, 0.5, 0.2237], ["Ga", 0.6667, 0.8333, 0.2237], ["Ga", 0.5, 0.0, 0.2237], ["Ga", 0.6667, 0.3333, 0.2237], ["Ga", 0.8333, 0.6667, 0.2237], ["Ga", 0.8333, 0.1667, 0.2237], ["N", 0.1667, 0.6667, 0.2375], ["N", 0.3333, 1.0, 0.2375], ["N", 0.1667, 0.1667, 0.2375], ["N", 0.3333, 0.5, 0.2375], ["N", 0.5, 0.8333, 0.2375], ["N", 0.5, 0.3333, 0.2375], ["N", 0.6667, 0.6667, 0.2375], ["N", 0.8333, 1.0, 0.2375], ["N", 0.6667, 0.1667, 0.2375], ["N", 0.8333, 0.5, 0.2375], ["N", 0.0, 0.8333, 0.2375], ["N", 1.0, 0.3333, 0.2375], ["H", 0.3333, 1.0, 0.2594], ["H", 0.1667, 0.1667, 0.2594], ["H", 0.3333, 0.5, 0.2594], ["H", 0.5, 0.8333, 0.2594], ["H", 0.6667, 0.6667, 0.2594], ["H", 0.6667, 0.1667, 0.2594], ["H", 0.8333, 0.5, 0.2594], ["H", 0.0, 0.8333, 0.2594], ["H", 1.0, 0.3333, 0.2594], ["Ga", 0.1845, 0.4848, 0.9419], ["Ga", 0.3157, 0.3199, 0.7532], ["O", 0.9562, 0.3553, 0.7404], ["O", 0.4517, 0.8969, 0.6964], ["O", 0.853, 0.6562, 0.959], ["O", 0.0073, 0.6375, 0.6899], ["O", 0.2065, 0.4576, 0.9052], ["O", 0.1229, 0.8034, 0.6461], ["O", 0.6069, 0.9192, 0.9303], ["O", 0.0772, 0.7504, 0.906], ["Ga", 0.1392, 0.1576, 0.9418], ["Ga", 0.3188, 0.9937, 0.9462], ["O", 0.9753, 0.9271, 0.7557], ["Ga", 0.3244, 0.5381, 0.8755], ["O", 0.5676, 0.1123, 0.7468], ["O", 0.3173, 0.3834, 0.7912], ["Ga", 0.9401, 0.3614, 0.7801], ["O", 0.2452, 0.9492, 0.8511], ["O", 0.6169, 0.5116, 0.6928], ["O", 0.8112, 0.3554, 0.8546], ["O", 0.5584, 0.817, 0.7495], ["Ga", 0.9128, 0.6274, 0.8861], ["O", 0.743, 0.6155, 0.8885], ["O", 0.7995, 0.8902, 0.9017], ["O", 0.0072, 0.8846, 0.8691], ["O", 0.1552, 0.3094, 0.6411], ["O", 0.3398, 0.8883, 0.7593], ["Ga", 0.4871, 0.9216, 0.7333], ["O", 0.9383, 0.0913, 0.8505], ["O", 0.7276, 0.8353, 0.966], ["O", 0.9828, 0.0236, 0.9619], ["Ga", 0.1403, 0.6512, 0.664], ["O", 0.1232, 0.0134, 0.6929], ["O", 0.3195, 0.7114, 0.6443], ["O", 0.7903, 0.1368, 0.9609], ["O", 0.4938, 0.6653, 0.6847], ["O", 0.685, 0.1766, 0.9047], ["Ga", 0.0104, 0.659, 0.942], ["O", 0.0146, 0.2056, 0.6862], ["O", 0.3574, 0.9976, 0.9091], ["Ta", 0.185, 0.7078, 0.7792], ["Ga", 0.6855, 0.1722, 0.6595], ["O", 0.508, 0.2183, 0.8566], ["O", 0.4499, 0.1738, 0.8002], ["O", 0.0946, 0.648, 0.7452], ["O", 0.6259, 0.2974, 0.6446], ["Ga", 0.4872, 0.7296, 0.9283], ["O", 0.159, 0.8358, 0.8008], ["O", 0.1221, 0.2174, 0.74], ["Ga", 0.6258, 0.6912, 0.882], ["O", 0.7787, 0.4433, 0.7307], ["O", 0.022, 0.2764, 0.7995], ["O", 0.8498, 0.2141, 0.641], ["Ga", 0.7163, 0.6805, 0.8176], ["O", 0.2932, 0.2504, 0.8509], ["O", 0.6815, 0.3386, 0.9582], ["Ta", 0.671, 0.5124, 0.931], ["O", 0.174, 0.3272, 0.96], ["Ta", 0.1812, 0.3024, 0.8196], ["Ga", 0.6642, 0.5217, 0.7316], ["Ga", 0.8656, 0.4844, 0.8243], ["O", 0.164, 0.5039, 0.6886], ["O", 0.6604, 0.0499, 0.8443], ["Ga", 0.3303, 0.508, 0.6977], ["O", 0.1701, 0.8262, 0.9612], ["O", 0.4807, 0.5165, 0.8652], ["O", 0.4559, 0.7168, 0.8883], ["Ga", 0.7637, 0.9719, 0.8328], ["O", 0.8142, 0.0273, 0.7341], ["O", 0.2179, 0.4508, 0.8433], ["Ga", 0.1156, 0.0486, 0.7307], ["Ta", 0.6752, 0.6803, 0.6678], ["O", 0.3263, 0.34, 0.6871], ["O", 0.0278, 0.4929, 0.6415], ["O", 0.0522, 0.524, 0.9589], ["O", 0.7653, 0.2179, 0.6952], ["O", 0.3489, 0.648, 0.9568], ["O", 0.5403, 0.4986, 0.6424], ["Ga", 0.0027, 0.8523, 0.6668], ["Ga", 0.4863, 0.8233, 0.6647], ["O", 0.2815, 0.1317, 0.9608], ["O", 0.5398, 0.3927, 0.7585], ["Ga", 0.3243, 0.1178, 0.8321], ["Ga", 0.6099, 0.3523, 0.7912], ["Ga", 0.0274, 0.3428, 0.6607], ["O", 0.6178, 0.6954, 0.7874], ["O", 0.8538, 0.5122, 0.9182], ["Ga", 0.4582, 0.3457, 0.874], ["O", 0.9758, 0.6333, 0.8491], ["O", 0.8198, 0.6898, 0.6417], ["Ga", 0.663, 0.254, 0.7202], ["O", 0.5911, 0.6395, 0.9222], ["O", 0.6342, 0.8049, 0.6434], ["Ta", 0.9709, 0.0229, 0.885], ["O", 0.551, 0.0026, 0.6438], ["O", 0.1508, 0.078, 0.9057], ["O", 0.9108, 0.7971, 0.813], ["O", 0.7688, 0.3335, 0.7945], ["Ga", 0.4003, 0.0753, 0.7655], ["O", 0.5175, 0.2404, 0.6982], ["O", 0.1526, 0.1033, 0.8106], ["O", 0.3315, 0.1921, 0.645], ["Ga", 0.996, 0.9671, 0.7941], ["Ga", 0.1485, 0.1655, 0.6665], ["Ta", 0.7948, 0.9818, 0.9397], ["Ga", 0.9581, 0.2032, 0.7228], ["Ga", 0.9706, 0.5198, 0.7197], ["O", 0.7005, 0.5046, 0.8173], ["Ga", 0.0646, 0.8162, 0.8356], ["O", 0.5346, 0.3588, 0.9094], ["O", 0.6918, 0.7876, 0.8458], ["O", 0.3154, 0.6511, 0.7862], ["Ta", 0.4839, 0.3313, 0.6686], ["Ta", 0.6607, 0.1914, 0.8662], ["O", 0.3782, 0.5019, 0.7378], ["Ga", 0.1941, 0.9334, 0.8908], ["O", 0.2929, 0.1368, 0.7486], ["O", 0.818, 0.9662, 0.7946], ["O", 0.7357, 0.7054, 0.7388], ["O", 0.834, 0.8064, 0.6872], ["Ga", 0.45, 0.6322, 0.7682], ["O", 0.0281, 0.0042, 0.643], ["O", 0.9654, 0.1361, 0.9168], ["O", 0.0225, 0.539, 0.7983], ["Ga", 0.6539, 0.174, 0.9432], ["O", 0.566, 0.492, 0.9645], ["O", 0.4914, 0.044, 0.9629], ["Ta", 0.7542, 0.8657, 0.7559]]}, "definitions": "The barrier for holes is the channel's valence edge less the insulator's, and that for electrons is the insulator's conduction edge less the channel's. By our own rule, the glass's valence edge passes over one filled level for every 20 anions, which in oxides usually puts it 0.2 to 0.7 eV under the highest, and with nitrogen can put it further. Its conduction edge passes over up to as many empty levels that are spread over fewer than ten atoms.", "run_times": ["r²SCAN and HSE06 on the channel's crystal (4 atoms): 11 s on 16 vCPUs (Intel Xeon).", "melt, quench and vibrations of the glass with PET-MAD, 6 runs (119 atoms): 1,304 to 4,100 s each on 4 vCPUs (AMD EPYC, Intel Xeon).", "r²SCAN relaxation of the glass in the DFT code, 6 runs (119 atoms): 457 to 924 s each on 16 vCPUs (AMD EPYC, Intel Xeon).", "levels of the glass in the DFT code, once with HSE06 and twice with dielectric-dependent PBE0, 6 runs (119 atoms): 410 to 1,255 s each on 16 vCPUs (AMD EPYC, Intel Xeon).", "melt and quench of the insulator on the channel with PET-MAD, 10 runs (296 atoms): 1,293 to 9,352 s each on 16 vCPUs (AMD EPYC).", "r²SCAN relaxation of the stack in the DFT code, 10 runs (386 atoms): 459 to 924 s each on 16 vCPUs (Intel Xeon)."]}